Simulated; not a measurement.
{"formula": "BaMoO4", "space_group": "I4_1/a", "property": "the electronic and static permittivities, Born charges and optical vibrations at Γ", "method": {"name": "the dielectric response, starting from the crystal as relaxed in r²SCANh", "program": "our DFT code", "run_in": "r²SCANh", "as_run": ["Our DFT code calculated the response to a field and the vibrations at Γ by perturbation theory in r²SCANh, for the relaxed crystal. The force constants come from a coarser k-mesh than usual, and are corrected by the change that r²SCAN shows between the two."], "by_quantity": ["birefringence: r²SCANh, of the electrons alone, at long wavelengths; in size", "refractive index: r²SCANh, of the electrons alone, at long wavelengths"], "in_general": "Perturbation theory gives the electronic permittivity and, except in most magnets, the Born charges. Where it can't take the ground state's functional, another stands in. Harmonic vibrations give the ions' part. Against measurements, r²SCAN's electronic permittivity was typically 5% off (HSE06's 2%), at worst 31% high or 66% low, and the top frequency 3%. Across 120 crystals, r²SCAN's static permittivity was typically 4% off below 20, and 21% above. Our DFT code gives the electrons' response and force constants. A repeat uses VASP. Our own scripts take slopes where runs give only forces or Berry phases, impose symmetry and sum rules, find the modes, and apply Gonze and Lee's formulas."}, "notes": ["Our DFT code calculated the response to a field and the vibrations at Γ by perturbation theory in r²SCANh, for the relaxed crystal. The force constants come from a coarser k-mesh than usual, and are corrected by the change that r²SCAN shows between the two."], "structure": {"origin_choice": 2, "cell": {"a": 5.608, "c": 12.728}, "sites": [["Ba", "4a", 0, 0.25, 0.125], ["Mo", "4b", 0, 0.25, 0.625], ["O", "16f", 0.1202, 0.0182, 0.7023]], "relaxed_in": "r²SCANh", "starting_structure": "a measured one from the Crystallography Open Database"}, "values": {"electronic_permittivity": 3.27, "static_permittivity": 9.2, "refractive_index": 1.808, "birefringence": 0.007, "lowest_optical_vibration_at_Γ_in_cm⁻¹": 78, "highest_vibration_at_Γ_without_the_longitudinal_shift_in_cm⁻¹": 928, "highest_vibration_at_Γ_with_the_longitudinal_shift_in_cm⁻¹": 930}, "notes_on_the_results": {"notes": ["Electronic permittivity ε∞, with the ions held: 3.28 in the plane of a and b and 3.25 along c, with a mean of 3.27. Well below the gap and above the vibrations, the mean gives a refractive index of 1.808, and the birefringence is 0.007, with the lower index for a field along c.", "Born charges in e, as means over directions: Ba +3.02, Mo +4.17, O −1.80 (principal values −3.38, −1.14 and −0.87).", "Static permittivity, with the ions free and the cell held: 9.93 in the plane of a and b and 7.80 along c, with a mean of 9.22. Of the 5.95 that the ions add to the mean, 2.59 comes from the vibration at 101 cm⁻¹ (kinetic energy 65% O and 27% Ba), 1.08 from that at 144 cm⁻¹ (54% O, 26% Ba and 20% Mo) and 1.01 from that at 128 cm⁻¹ (53% Ba, 32% Mo and 15% O). The polar vibrations' mean frequency, weighted by what each adds and taken over inverse squares, is 126 cm⁻¹.", "Optical vibrations at Γ, without the longitudinal shift, run from 78 to 928 cm⁻¹, and number 33. The lowest one's kinetic energy is 53% Mo, 25% Ba and 22% O, and the highest one's 100% O. With the field that a long polar wave brings, the highest frequency in any direction is 930 cm⁻¹, and that vibration's kinetic energy is 79% O and 21% Mo."]}, "run_times": {"this_calculation": ["Our DFT code, r²SCANh DFPT Γ-point phonons with their ground state (12 atoms, 3×3×3 k-mesh): 18 min on 16 vCPUs (Intel Xeon).", "Our DFT code, r²SCAN DFPT Γ-point phonons with their ground state, 2 runs (12 atoms): 2.2 min (3×3×3 k-mesh) and 4.6 min (4×4×4 k-mesh) on 16 vCPUs (Intel Xeon).", "Our DFT code, r²SCANh single point (12 atoms, 16 k-points): 50 s on 16 vCPUs (Intel Xeon).", "Our DFT code, r²SCANh DFPT permittivity and Born charges with their ground state (12 atoms, 16 k-points): 5.5 min on 16 vCPUs (Intel Xeon).", "Together these used 8.4 vCPU-hours."]}}